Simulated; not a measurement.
{"formula": "LuSAt", "space_group": "Pmmn", "property": "effective masses", "method": {"name": "r²SCAN+rVV10 without spin–orbit coupling or phonons, as the bare bands' conductivity masses, averaged over each edge's carriers at 300 K", "program": "The DFT code and BoltzTraP2 26.3.1", "known_error": "Without spin–orbit coupling, masses in compounds of Tl, Pb, Bi, Po or At can be far off, and in our tests on two lead chalcogenides were about four times the measured ones or more."}, "notes": ["The layers lie in the ab plane.", "A carrier's mass is the harmonic mean over directions.", "The distance to the next band is the least at one k-point, among the states within 0.1 eV of the edge.", "Spin–orbit coupling on its heavy atoms can change the masses markedly.", "The remaining notes are on the crystal's structure and ground state.", "Nearly all the compounds of At from which the hull is built are copies of like elements' compounds, so a missing competing phase is likelier than usual.", "Spin–orbit coupling, left out unless a result names it, is strong in At. In our r²SCAN tests it raised four astatides' formation energies by 0.2 eV per At atom, lowered KAtF₄'s by as much, and narrowed the astatides' gaps by up to 0.9 eV.", "The gap in r²SCAN+rVV10 is typically 20 to 30% too narrow, by our tests.", "With spin–orbit coupling a gap in r²SCAN+rVV10 is usually too narrow, so it needn't be nearer the real one than the gap without."], "values": {"electron_mass_mₑ": 0.99, "electron_masses_by_direction_mₑ": {"along a": 0.58, "along b": 1.0, "along c": 3.2}, "electron_mass_within_layers_mₑ": 0.74, "electron_density_of_states_mass_mₑ": 2.1, "effective_density_of_conduction_states_at_300_K_per_cm3": 7.4e+19, "conduction_bottom_at": "Γ", "distance_to_the_next_conduction_band_eV": 0.17, "hole_mass_mₑ": 0.44, "hole_masses_by_direction_mₑ": {"along a": 0.19, "along c": 1.1, "along b": 1.6}, "hole_mass_within_layers_mₑ": 0.34, "hole_density_of_states_mass_mₑ": 0.66, "effective_density_of_valence_states_at_300_K_per_cm3": 1.3e+19, "valence_top_at": "Γ", "distance_to_the_next_valence_band_eV": 0.38}, "structure": {"origin_choice": 2, "cell": {"a": 4.101, "b": 5.232, "c": 9.382}, "sites": [["Lu", "2a", 0.25, 0.25, 0.113], ["S", "2b", 0.25, 0.75, 0.0705], ["At", "2b", 0.25, 0.75, 0.6445]], "relaxed_in": "r²SCAN+rVV10", "starting_structure": "a guess, made by putting other elements into another crystal's structure, with its cell estimated from like compounds, by learned potentials and a fit to DFT's volumes"}, "ground_state": {"method": "r²SCAN+rVV10", "program": "dft", "energy_above_hull_meV_per_atom": 0, "magnetic_order": "none"}, "run_times": {"this_property": ["r²SCAN+rVV10 single point with band energies (6 atoms, 48 k-points, bands at 56 k-points): 16 s on 4 vCPUs (Intel Xeon).", "r²SCAN+rVV10 single point with band energies, 5 runs (6 atoms, 48 k-points): from 14 s (bands at 320 k-points) to 23 s (bands at 244 k-points) on 16 vCPUs, summing to 87 s.", "BoltzTraP2, band interpolation and Boltzmann transport (6 atoms, 6 bands, 771 irreducible k-points): 24 s on 4 vCPUs (Intel Xeon).", "Together these used 26 vCPU-minutes."]}}